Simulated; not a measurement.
{"formula": "Cs2VTeSe2", "space_group": "C2/m", "property": "refractive index and optical absorption", "method": {"name": "r²SCAN+rVV10 by independent particles, moved to HSE06's gap, without excitons, local fields, phonons or spin–orbit coupling", "program": "dft", "known_error": "We have no test on magnets, and in our tests on 54 other crystals with direct gaps over 1.2 eV, it missed the refractive index measured below the gap by 3% on average."}, "notes": ["HSE06 can open a false gap in a magnetic chalcogenide, pnictide or intermetallic compound of V, Cr, Fe, Co or Ni that is really a metal, or make a real gap far too wide: in one of our tests three times the measured one.", "The onsets share the error of HSE06's gap. In our tests on 44 magnetic insulators of 3d metals, HSE06 missed the measured gap, mostly an edge of absorption, by 0.7 eV on average, and was usually too wide.", "The remaining notes are on the crystal's structure and ground state.", "Without a U, the gap in r²SCAN+rVV10 of a compound with moments on an open d shell can be several times too narrow.", "r²SCAN+rVV10 can choose the wrong magnetic order, or give one to a crystal that really has none."], "caution": "Some of these results are doubtful; see the notes after them.", "values": {"refractive_index_at_long_wavelengths": 2.19, "electronic_permittivity": 4.81, "refractive_index_at_589_nm": 2.46, "refractive_index_at_589_nm_by_polarisation": {"along b": 2.12, "at 9° from a": 2.45, "nearly perpendicular to the ab plane": 2.76}, "birefringence_at_long_wavelengths": 0.347, "birefringence_at_589_nm": 0.639, "abbe_number": null, "onset_of_direct_absorption_at_1_per_μm_eV": 2.15, "onset_above_band_gap_eV": 0.17, "onset_of_direct_absorption_at_10_per_μm_eV": 2.71, "direct_absorption_at_589_nm_per_μm": 0.13, "efficiency_of_an_ideal_solar_cell_0.5_μm_thick_by_direct_absorption_percent": 13.4}, "structure": {"cell": {"a": 14.364, "b": 7.567, "c": 10.468, "beta": 125.16}, "sites": [["Cs", "4i", 0.0753, 0, 0.3554], ["Cs", "4i", 0.2754, 0, 0.164], ["V", "4i", 0.3983, 0, 0.8427], ["Te", "4i", 0.3998, 0, 0.6048], ["Se", "4g", 0, 0.2513, 0], ["Se", "4i", 0.2178, 0, 0.7778]], "relaxed_in": "r²SCAN+rVV10", "starting_structure": "a calculated one from the Open Quantum Materials Database"}, "ground_state": {"method": "r²SCAN+rVV10", "program": "dft", "energy_above_hull_meV_per_atom": 26, "magnetic_order": "antiferromagnetic"}, "notes_on_the_results": {"notes": ["Every transition is moved up by 1.21 eV, which makes the least direct gap 2.02 eV, as in HSE06. The band gap in HSE06 is 1.98 eV, and without phonons nothing is absorbed between the two.", "The transition across r²SCAN+rVV10's least direct gap is forbidden or nearly so: its Kane energy 2|p|²/m is under 0.01 eV. The first transition at that point whose mean Kane energy is 1 eV or more lies 1.92 eV higher.", "Some polarisation reaches 1 per μm at 2.13 eV, but from 2.30 to 2.47 eV none does, and only at 2.59 eV do they all. The first polarisation lies nearly perpendicular to the ab plane and the last at 11° from b, 81° apart. In between, the strongest absorption falls back to 0.02 per μm, at 2.43 eV.", "Up to 9 eV, the mean ε₂, smoothed by 0.1 eV, has 6 peaks, of which the lowest in energy and the most prominent are 3.2 at 2.9 eV, 6.9 at 3.9 eV, 4.0 at 4.6 eV and 4.2 at 8.1 eV.", "Light of 589 nm lies above the direct gap, so the index there is the real part of a complex one, which we haven't tested and which can change fast with the wavelength. The mean index rises by 0.3716 from 656 to 486 nm, for an Abbe number of 3.9, which doesn't count, since the crystal absorbs at or near those wavelengths.", "Sunlight (AM1.5G) offers 15.1 mA/cm² above the band gap of 1.98 eV, of which a film 500 nm thick on a mirror, with no reflection at its front, absorbs 8.8. With only the radiative loss of a perfect absorber with that gap, a film's efficiency would be 13.4%. That is as uncertain as the absorption near the edge.", "The shift exceeds the gap that it corrects, so the strength of the absorption near the edge is uncertain. Where that absorption is strong, the index is uncertain too, even at long wavelengths. In a magnet one shift for all transitions is crude, and those within an ion's own shell, which colour many such crystals, are missing. If p, d or f levels of Te form a band edge, spin–orbit coupling mixes them, which can brighten a weak or forbidden transition, though not one that parity forbids, and can shrink the spread between polarisations.", "A weaker band lies below the main absorption, and the onset at 1 per μm may be either's."]}, "run_times": {"this_property": ["HSE06 single point with band energies (24 atoms, 6 k-points, bands at 6 k-points, spin-polarised): 62 s on 32 vCPUs (Intel Xeon).", "r²SCAN+rVV10 single point with independent-particle optics (24 atoms, 48 k-points, 333 bands, k·p interpolation between the k-points, spin-polarised): 3.9 min on 16 vCPUs (AMD EPYC).", "r²SCAN+rVV10 single point with independent-particle optics (24 atoms, 48 k-points, 1 k-point for the optics, 62 empty bands, spin-polarised): 2.1 min on 16 vCPUs (AMD EPYC).", "Together these used 2.1 vCPU-hours."]}}